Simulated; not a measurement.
{"formula": "Y2Zr2GaSb", "space_group": "I4mm", "property": "orbital make-up of the electronic states", "method": {"name": "r²SCAN, with Löwdin's projections of the states", "program": "our DFT code", "known_error": "In our tests on 61 crystals, our DFT code and VASP agreed within 0.05 eV on a centre and 1 point on a share nine times in ten, but another choice of orbitals often changes a share by 10 to 60% of itself, and typically moves a centre by 0.1 eV, or by 0.3 for an early metal's d and 0.7 for a metal's p."}, "notes": ["Our DFT code projects the states on free atoms' orbitals, made orthogonal by Löwdin's method, and our own script averages over energy, so counts and shares are approximate.", "A shell's centre is the mean energy of the middle 80% of its filled states, over all its element's atoms, and its marks are the means around their 10% and 90% points. Its count includes its share of the bonds, so a formally empty shell has one too.", "Energies are from the Fermi level, and states are counted down to −17 eV. A shell may have gaps between its marks, so its centre is a mean and needn't be a level. Weight in a distant band can pull a mark far out, and the centre too.", "Densities of states are of both spins, and are converged to about 5%, except beside narrow peaks and in dips. Those at the Fermi level are averaged over about 0.1 eV, so beside a steep edge they take in its tail.", "The rest of the states lies in shells that aren't named, such as most elements' outer s, or in no orbital, as between the atoms. Most metals' empty p shells aren't projected on, so their neighbours' counts and shares take in part of that weight.", "The d shell of Y is wide enough to take in part of the neighbours' states, so its weight in the filled states and at the Fermi level can be too high.", "These states are calculated without spin–orbit coupling, which would split Sb 5p.", "The remaining notes are on the crystal's structure and ground state.", "r²SCAN can give a metal moments that are too large, or that the real one lacks, and can choose the wrong order."], "values": {"filled_shells": {"Y 4d": {"electrons_per_atom": 2.0, "centre_eV": -1.69, "lower_mark_eV": -5.6, "upper_mark_eV": -0.2}, "Zr 4d": {"electrons_per_atom": 3.1, "centre_eV": -1.53, "lower_mark_eV": -4.1, "upper_mark_eV": -0.3}, "Ga 4s": {"electrons_per_atom": 1.2, "centre_eV": -6.24, "lower_mark_eV": -6.8, "upper_mark_eV": -4.4}, "Ga 4p": {"electrons_per_atom": 2.6, "centre_eV": -1.55, "lower_mark_eV": -3.2, "upper_mark_eV": -0.5}, "Sb 5s": {"electrons_per_atom": 1.5, "centre_eV": -10.09, "lower_mark_eV": -10.5, "upper_mark_eV": -8.7}, "Sb 5p": {"electrons_per_atom": 3.8, "centre_eV": -3.36, "lower_mark_eV": -4.5, "upper_mark_eV": -1.8}}, "states_at_the_fermi_level_per_eV_per_atom": 0.85, "mean_states_per_eV_per_atom_in_ranges_from_the_fermi_level": {"−1.5 to 0 eV": 0.89, "−0.3 to 0 eV": 0.86, "0 to 0.3 eV": 0.74, "0 to 1.5 eV": 0.67}, "shares_at_the_fermi_level_percent": {"Zr 4d": 46, "Y 4d": 35, "Ga 4p": 8, "Sb 5p": 3, "the rest": 7}, "states_at_the_fermi_level_per_eV_per_atom_of_its_element": {"Y 4d": 0.89, "Zr 4d": 1.18, "Ga 4s": 0.017, "Ga 4p": 0.39, "Sb 5s": 0.013, "Sb 5p": 0.16}}, "structure": {"cell": {"a": 4.281, "c": 16.306}, "sites": [["Y", "2a", 0, 0, 0], ["Y", "2a", 0, 0, 0.3536], ["Zr", "4b", 0, 0.5, 0.1676], ["Ga", "2a", 0, 0, 0.545], ["Sb", "2a", 0, 0, 0.804]], "relaxed_in": "r²SCAN", "starting_structure": "a calculated one from the Open Quantum Materials Database"}, "ground_state": {"method": "r²SCAN", "program": "our DFT code", "energy_above_hull_meV_per_atom": 44, "magnetic_order": "ferromagnetic"}, "notes_on_the_results": {"notes": ["Within 1.5 eV of the Fermi level the density of states, per eV and atom and averaged over about 0.1 eV, is highest (1.20) at −1.35 eV. It stays above half of that from −1.68 to +0.83 eV, which reaches beyond those 1.5 eV. Within 1.5 eV of the Fermi level it is lowest (0.45) at +1.40 eV."]}, "run_times": {"this_property": ["Our DFT code, r²SCAN single point with density of states (6 atoms, 9×9×9 k-mesh, 16×16×16 k-mesh for the density of states, spin-polarised): 87 s on 16 vCPUs (AMD EPYC)."]}}